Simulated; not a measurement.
{"formula": "Cs4NiP2S8", "space_group": "P-1", "property": "spin–orbit splittings at the band edges", "method": {"name": "r²SCAN with spin–orbit coupling", "program": "dft", "known_error": "In our tests on 11 semiconductors with no atom heavier than tellurium, r²SCAN's split-off energies were typically 5% under the measured ones (in Carrier and Wei, arXiv:cond-mat/0403409), while its gaps are usually too narrow, and its spin splittings have had only one test against measurement (Sakano et al., arXiv:1205.3005)."}, "notes": ["The bands, and so the gap, were made self-consistent with spin–orbit coupling, with no atom moved.", "The crystal has an inversion, which with time reversal keeps every level twofold, so no band's spins are split.", "Coordinates of k are in the reciprocal axes of the conventional cell.", "The remaining notes are on the crystal's structure and ground state.", "The gap in r²SCAN+rVV10 is typically 20 to 30% too narrow, by our tests."], "values": {"r²SCAN_gap_without_the_coupling_eV": 1.58, "r²SCAN_gap_with_the_coupling_eV": 1.57, "valence_top_at": "zone-boundary point k = (0.5, 0, 0)", "conduction_bottom_at": "near k = (0.04, 0.38, −0.46)", "valence_spin_splitting_meV": 0, "valence_spin_splitting_coefficient_α_eV_Å": 0, "conduction_spin_splitting_meV": 0, "conduction_spin_splitting_coefficient_α_eV_Å": 0}, "structure": {"cell": {"a": 6.963, "b": 7.176, "c": 9.4, "alpha": 87.2, "beta": 72.22, "gamma": 83.56}, "sites": [["Cs", "2i", 0.2924, 0.2994, 0.1289], ["Cs", "2i", 0.2989, 0.7534, 0.4724], ["Ni", "1a", 0, 0, 0], ["P", "2i", 0.1512, 0.2529, 0.7368], ["S", "2i", 0.1408, 0.8071, 0.1386], ["S", "2i", 0.2018, 0.2469, 0.5145], ["S", "2i", 0.2273, 0.491, 0.7987], ["S", "2i", 0.2875, 0.015, 0.8194]], "relaxed_in": "r²SCAN+rVV10", "starting_structure": "a guess, made by putting other elements into another crystal's structure, and relaxing or resizing it with learned potentials"}, "ground_state": {"method": "r²SCAN+rVV10", "program": "dft", "energy_above_hull_meV_per_atom": 0, "magnetic_order": "none"}, "notes_on_the_results": {"notes": ["Without the coupling, neither edge is a threefold level that lies clear of the other bands, so no split-off energy is given."]}, "run_times": {"this_property": ["r²SCAN single point (15 atoms, 24 k-points): 27 s on 4 vCPUs (Intel Xeon).", "r²SCAN single point (15 atoms, 112 k-points): 29 s on 16 vCPUs (Intel Xeon).", "r²SCAN single point with band energies, 2 runs (15 atoms, 24 k-points): 12 s (bands at 104 k-points) and 16 s (bands at 68 k-points) on 16 vCPUs (Intel Xeon).", "r²SCAN+SOC single point with band energies (15 atoms, 24 k-points, with a search for the band edges over many further k-points): 30 s on 16 vCPUs (Intel Xeon).", "Together these used 25 vCPU-minutes."]}}